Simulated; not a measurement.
{"step": "Ru(PhEt)(chd)* → Ru(cyclo[C(CHCH3)CHCHCHCHCH])(chd)* + H*", "covered_by": "NH*, 12 in the cell, or 7.5 a nm²", "abbreviations": {"PhEt": "ethylbenzene, C8H10", "chd": "1,3-cyclohexadiene, C6H8"}, "face": "Ru(0001)", "about": "Part of a network of reactions for the thermal atomic layer deposition of Ru on itself. The slab was cut from the crystal at rev-vdW-DF2's lattice (a = 2.711, c = 4.276 Å), and is 6.4 Å thick, with its lowest 50% of atoms held. In rev-vdW-DF2's tests of this slab with Cl, CO and an adatom, a finer k-mesh than the energies' moved an energy of adsorption by up to 0.01 eV (0.5%), a wider cell (where the site was the same) by 0.01 eV (0.6%), and more held layers by 0.07 eV (3.3%), where the percentages are of those energies' mean size.", "method": "Plane-wave PAW DFT in our DFT code. rev-vdW-DF2 made the structures and vibrations, from starts that learned potentials proposed, and r²SCAN+rVV10, optB88-vdW and RPBE are single points on those structures. optB88-vdW is close kin to rev-vdW-DF2, so their agreement shows little. RPBE has no dispersion, so it binds large fragments too weakly, to the slab and to each other. A star marks what is adsorbed. Energies are electronic, with no zero-point energy unless they say so. PET-MAD ran with D3 dispersion. The slab is Ru100, with its lowest 50 atoms held, in a cell of 1.59 nm² by 27.5 Å, with a dipole correction. Its k-mesh is 2×2 shifted for structures and 3×3 shifted for energies, which are extrapolated from a Gaussian smearing of 0.2 eV. Each energy had a search for lower electronic states. rev-vdW-DF2's also tested for a magnet, and the other methods have spin only where it found one. In a bond or a structure the slab's atoms are marked (s) and the layer's (l), and z is from the slab's highest atom under the layer alone. Atoms count as bonded within 1.22 times the sum of their covalent radii plus 0.1 Å, and hollows of different stacking aren't told apart. Wavenumbers are with the slab held still, so by the reduced mass the stretch of a bond to one of its atoms is too low, by up to about half where that atom is much the lighter. The layer is held still too, so the stretch of a heavy atom's bond to one of its light atoms can be several times too low. The layer's copies are spectators, and whatever the equation names is added to them. Every structure has that same count, which stay whole on the slab but are arranged anew, and its energy is taken against the layer alone, as its own search arranged it, which needn't be the lowest way. What is added can squeeze the spectators into the rest of a small cell, which can cost more than on a wide face at this coverage. Only a metal atom that is added, bare or in a complex, may bond to spectators, and not if one of its ligands is their like. Any other bond to one counts as another species, and so as another step. Whether such a layer would form, or last at a process's temperature, isn't tested here. Each reactant and product is at its lowest found, in a cell of its own with the whole layer. But Ru(PhEt)(chd)* was sought by landing the free molecule, so a lower form may lie behind a barrier. A path may pass through such a form, and the values still count from the given one.", "the_layer_alone_in_rev-vdW-DF2": {"copies_by_their_bonds": {"N to 3 Ru": 12}}, "search": "The learned potential PET-MAD began 18 scans and 40 guesses with the bonds half made, tried tops in 112 further arrangements of the spectators, and refined the lowest. DFT tried 3 of its lowest paths, and a lower one may exist. Moves between sites, of the spectators too, are taken to be faster than the step.", "known_errors": ["Against 15 barriers of small molecules on Ru, Rh, Ir and NiAl, derived from measurements (three are those of functionals that match molecular beams, one of them RPBE), the mean absolute error was 0.41 eV (46% of the mean size) in rev-vdW-DF2, 0.50 (55%) in r²SCAN+rVV10, 0.35 (39%) in optB88-vdW and 0.16 (18%) in RPBE. On average rev-vdW-DF2 put the 7 from the gas 0.56 eV (77%) too low, the 5 splittings on the surface 0.29 eV (31%) too low and the 3 recombinations 0.28 eV (22%) too high. In rev-vdW-DF2, 29 differences between them of over 0.2 eV (0.87 on average) were 58% off, and 86% had the right sign. So rev-vdW-DF2 missed our pass mark (0.2 eV and 25%, with differences under 50% off and 85% right in sign). RPBE met it. Trends between faces are barely tested. No measured case had a halogen, a precursor or a large ligand, or was on Mo or a silicide.", "In all 26 whole reactions that were checked against tabulated enthalpies (of metal halides, carbonyls and RuO₄), all four methods put the way from the gaseous precursor to the film too far uphill, by a mean 1.6 to 1.9 eV a molecule (47% to 57% of the mean size). Their spread doesn't show this error, and how it's shared among the steps is unknown.", "That check is of clean faces. Among spectators only two values were checked, water's binding among O on Ru and CO's barrier to burning among O on Rh (with 0.44 of a layer, against the measured 0.5), and the mean absolute error was 0.18 eV (20% of the mean size) in rev-vdW-DF2, 0.33 (37%) in r²SCAN+rVV10, 0.18 (21%) in optB88-vdW and 0.27 (30%) in RPBE. These are too few for a pass.", "A lower arrangement may exist. A fragment that is no step's reactant has seldom had such a start.", "Of 161 random states and tops on covered faces, a search twice as long from another seed found one lower by over 0.1 eV for 29 (18%), by 1.12 eV at most, and only a higher one for 25. It found one for 1 of the 2 that had none.", "In 14 random cases with no spin in the narrower cells, VASP's r²SCAN+rVV10 gave the saddles' heights over their two ends within 0.008 eV of this program's on average (1.0% of their mean size), and 0.04 eV at worst."], "outcome": "The top is a saddle that was converged on DFT's forces, with a negative curvature along its mode. DFT relaxations from its two sides gave the structures before and after it. Those could stop at 0.05 eV/Å, so either may be a shelf and no true minimum.", "top_above_the_reactants_eV": {"covered": {"rev-vdW-DF2": 0.54, "r²SCAN+rVV10": 0.25, "optB88-vdW": 0.92, "RPBE": 2.17, "range": "1.92 eV, 198% of their mean size (0.67 eV without RPBE)"}, "clean": {"rev-vdW-DF2": 0.29, "r²SCAN+rVV10": 0.29, "optB88-vdW": 0.37, "RPBE": 0.45}}, "top_above_the_free_molecule_eV": {"covered": {"rev-vdW-DF2": -0.45, "r²SCAN+rVV10": -0.96, "optB88-vdW": -0.29, "RPBE": 2.52, "range": "3.48 eV, 330% of their mean size (0.67 eV without RPBE)", "signs": "differ, but only by RPBE's"}, "clean": {"rev-vdW-DF2": -1.66, "r²SCAN+rVV10": -2.1, "optB88-vdW": -1.48, "RPBE": 0.84}}, "rise_of_the_top_from_the_clean_face_eV": {"rev-vdW-DF2": 1.21, "r²SCAN+rVV10": 1.14, "optB88-vdW": 1.18, "RPBE": 1.68, "range": "0.54 eV, 41% of their mean size (0.07 eV without RPBE)", "signs": "agree"}, "rates": {"about": "By transition-state theory, at kT/h over the highest in free energy of the top and the two sides, with no tunnelling, diffusion or count of equivalent paths. Where two fragments meet, a constant is per site, and is to be multiplied by both coverages. The adsorbate's atoms vibrate harmonically on a rigid slab, with imaginary modes and those under 50 cm⁻¹ raised to that, which understates the entropy of what is loosely bound. They leave out the layer's own vibrations and the entropy of its arrangements. The products apart have no energy here, so no rise to them is counted.", "°C": [200, 300, 400], "forward": {"rev-vdW-DF2_zero_point_change_to_the_top_eV": -0.24, "rev-vdW-DF2_prefactor_over_the_top_at_300_°C_per_s": "1.2e+12", "log10_rate_constant_per_s": {"rev-vdW-DF2": [8.9, 9.5, 10.0], "r²SCAN+rVV10": [11.9, 12.0, 12.1], "optB88-vdW": [4.8, 6.1, 7.1], "RPBE": [-8.5, -4.8, -2.2], "range": [20.4, 16.8, 14.3], "range_without_RPBE": [7.1, 5.9, 5.0]}}, "from_the_gas": {"about": "Of an ideal gas that is trapped at every collision, and then either leaves or takes this step, on 15 sites a nm². It assumes a free way to where the path begins, which may be a ready hole in the layer, so the real chance may be orders of magnitude lower.", "collisions_per_site_and_s_at_10_Pa": [4800.0, 4300.0, 4000.0], "log10_chance_per_collision_if_the_way_in_is_free": {"rev-vdW-DF2": [-0.1, -0.6, -1.2], "r²SCAN+rVV10": [0.0, 0.0, 0.0], "optB88-vdW": [-1.2, -1.9, -2.3], "RPBE": [-31.1, -26.6, -23.4], "range": [31.1, 26.6, 23.4], "range_without_RPBE": [1.2, 1.9, 2.3]}}}, "in_rev-vdW-DF2": {"apart": {"Ru(PhEt)(chd)*": "it lies clear of the slab"}, "along_the_path": {"before": {"eV_against_the_top_on_the_structures_mesh": -0.49, "parting_C6–H8_Å": 1.12, "bonded": "C to 1 Ru (×4)"}, "top": {"eV_against_the_top_on_the_structures_mesh": 0.0, "parting_C6–H8_Å": 1.51, "bonded": "C to 1 Ru (×4); H to 1 Ru"}, "after": {"eV_against_the_top_on_the_structures_mesh": -0.46, "parting_C6–H8_Å": 2.3, "bonded": "C to 1 Ru (×4); H to 3 Ru"}}, "at_the_top": {"bonds_to_the_slab_Å": {"C6–Ru(s)": [2.38], "H8–Ru(s)": [1.71], "C10–Ru(s)": [2.27], "C14–Ru(s)": [2.29], "C18–Ru(s)": [2.28]}, "own_bonds_Å": {"C2–C6": 1.52, "Ru1–C9": 2.33, "C6–C9": 1.47, "Ru1–C10": 2.31, "C9–C10": 1.46, "Ru1–C12": 2.24, "C10–C12": 1.45, "Ru1–C14": 2.26, "C12–C14": 1.46, "Ru1–C16": 2.23, "C14–C16": 1.45, "Ru1–C18": 2.33, "C9–C18": 1.46, "C16–C18": 1.44, "Ru1–C20": 2.13, "Ru1–C22": 2.13, "C20–C22": 1.43, "Ru1–C24": 2.14, "C22–C24": 1.44, "C24–C26": 1.52, "C26–C29": 1.54, "Ru1–C32": 2.14, "C20–C32": 1.44, "C29–C32": 1.52}, "bader_charge_e": -0.38, "bader_charges_e": {"Ru1": 0.6, "C2": 0.04, "C6": -0.07, "C9": -0.07, "C10": -0.16, "C12": -0.14, "C14": -0.17, "C16": -0.13, "C18": -0.16, "C20": -0.11, "C22": -0.12, "C24": -0.1, "C26": 0.06, "C29": 0.06, "C32": -0.1}, "work_function_eV": {"the_layer_alone": 3.21, "with_it": 3.19}, "wavenumbers_cm-1": "927i 38 42 54 78 82 96 111 123 151 170 205 225 241 269 287 288 302 370 380 400 412 431 435 455 484 511 538 565 569 603 613 722 737 766 776 785 807 823 835 836 849 853 876 902 908 936 948 960 978 993 996 1008 1036 1047 1075 1085 1090 1108 1119 1159 1167 1220 1227 1234 1293 1296 1304 1315 1340 1343 1367 1377 1378 1406 1407 1412 1428 1434 1447 1449 1704 2885 2899 2928 2933 2955 2983 2992 3000 3003 3005 3014 3048 3063 3097 3106 3119 3134", "to_the_nearest_spectators_Å": ["H5–H(l) 2.01", "H17–N(l) 2.37", "H11–N(l) 2.44"], "structure_Å": "Ru1 0.00 0.00 3.92; C2 -2.75 2.50 3.36; H3 -3.71 3.04 3.31; H4 -2.65 2.05 4.36; H5 -1.93 3.23 3.25; C6 -2.68 1.39 2.32; H7 -3.43 0.63 2.54; H8 -3.50 2.13 1.28; C9 -1.37 0.74 2.19; C10 -0.10 1.46 2.14; H11 -0.09 2.52 2.38; C12 1.15 0.74 2.14; H13 2.08 1.30 2.29; C14 1.20 -0.72 2.14; H15 2.13 -1.23 2.39; C16 -0.07 -1.42 2.20; H17 -0.09 -2.49 2.38; C18 -1.33 -0.72 2.15; H19 -2.23 -1.26 2.43; C20 -0.21 1.01 5.79; H21 -0.68 1.99 5.87; C22 -0.97 -0.20 5.80; H23 -2.06 -0.18 5.89; C24 -0.21 -1.39 5.54; H25 -0.78 -2.30 5.36; C26 1.13 -1.60 6.23; H27 1.67 -2.41 5.73; H28 0.97 -1.93 7.28; C29 1.96 -0.30 6.20; H30 2.25 0.02 7.22; H31 2.91 -0.46 5.65; C32 1.19 0.81 5.51; H33 1.77 1.72 5.30; Ru(s) -2.66 1.49 -0.06; Ru(s) 0.06 1.49 -0.13; Ru(s) 1.38 -0.82 -0.14; Ru(s) -1.32 -0.88 -0.13; H(l) -2.69 4.76 2.19; N(l) 1.35 -4.01 1.27; N(l) 0.04 4.63 1.16"}}, "notes": ["Ru(PhEt)(chd)* is bound differently on the clean face (C to 1 Ru (×4)), so the two faces' values are of unlike states.", "In RPBE the reactant lies above the free molecule at this structure, so barriers and rates from that state mean little there."], "doubts": ["The barrier to getting through the layer from the gas has no estimate here, and may be what limits this step."], "run_times": ["a search for a fragment's layers with the learned potential PET-MAD (162 atoms): 2,599 s on 16 vCPUs (AMD EPYC).", "anneals by molecular dynamics, and relaxations with a learned potential, and not DFT (124 atoms): 93 s on one shared H100.", "relaxations with a learned potential, and not DFT (124 atoms): 1 s on one shared H100.", "rev-vdW-DF2 relaxation of a slab in our DFT code, 4 runs (124 atoms): 105 to 121 s each on 16 vCPUs (AMD EPYC).", "rev-vdW-DF2 single point on a slab in our DFT code, with a search for lower electronic states, 3 runs (124 atoms): 66 to 900 s each on 16 vCPUs (AMD EPYC).", "a search for a fragment's poses with the learned potential PET-MAD (133 atoms): 677 s on 16 vCPUs (AMD EPYC).", "a search for a step's saddles with the learned potential PET-MAD, 2 runs (133 to 157 atoms): 2,192 to 3,981 s each on 16 vCPUs (AMD EPYC).", "a search for a fragment's poses among spectators with the learned potential PET-MAD (157 atoms): 668 s on 16 vCPUs (AMD EPYC).", "rev-vdW-DF2 search for a saddle and its ends in our DFT code, with the learned potential PET-MAD choosing the steps (157 atoms): 1,971 s on 16 vCPUs (AMD EPYC).", "r²SCAN+rVV10 single point on a slab in our DFT code, with a search for lower electronic states, 2 runs (124 to 157 atoms): 358 to 460 s each on 16 vCPUs (AMD EPYC).", "optB88-vdW single point on a slab in our DFT code, with a search for lower electronic states, 2 runs (124 to 157 atoms): 111 to 155 s each on 16 vCPUs (AMD EPYC).", "RPBE single point on a slab in our DFT code, with a search for lower electronic states, 2 runs (124 to 157 atoms): 78 to 154 s each on 16 vCPUs (AMD EPYC).", "a run of our DFT code that needed more memory (157 atoms): 527 s on 16 vCPUs (Intel Xeon).", "rev-vdW-DF2 single point on a slab in our DFT code, with a search for lower electronic states (157 atoms): 576 s on 32 vCPUs (Intel Xeon).", "rev-vdW-DF2 force constants of an adsorbate by finite differences in our DFT code, 6 runs (157 atoms): 1,287 to 3,098 s each on 16 vCPUs (AMD EPYC, Intel Xeon)."]}